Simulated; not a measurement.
{"formula": "LaNi2Au3", "space_group": "P6/mmm", "property": "plasma frequency and Fermi velocity", "method": {"name": "r²SCAN", "program": "The DFT code and BoltzTraP2 26.3.1", "known_error": "In our tests on 28 metals, its plasma frequencies missed the measured ones by 13% in the median and were mostly too high, most of all in the magnets Fe and FeSn, at 1.7 and 2.6 times the measured."}, "notes": ["BoltzTraP2 interpolated the bands from 396 irreducible k-points. The sums over the Fermi surface are at 300 K, without spin–orbit coupling. The plasma frequency is Drude's, unscreened. All electrons are taken to have one mean free path λ, which isn't calculated. Correlations that make electrons heavier are left out."], "values": {"plasma_frequency_eV": 3.28, "rms_fermi_velocity_1e5_m_per_s": 5.07, "resistivity_times_mean_free_path_1e-16_ohm_m2": 25.3, "lowest_plasma_frequency_eV": 3.18, "highest_plasma_frequency_eV": 3.45, "resistivity_times_mean_free_path_along_best_axis_1e-16_ohm_m2": 22.6, "resistivity_times_mean_free_path_along_worst_axis_1e-16_ohm_m2": 26.9}, "structure": {"cell": {"a": 5.455, "c": 4.215}, "sites": [["La", "1a", 0, 0, 0], ["Ni", "2c", "1/3", "2/3", 0], ["Au", "3g", 0.5, 0, 0.5]], "relaxed_in": "r²SCAN", "starting_structure": "a calculated one from the Alexandria database"}, "ground_state": {"method": "r²SCAN", "program": "dft", "energy_above_hull_meV_per_atom": 130, "magnetic_order": "none"}, "notes_on_the_results": {"notes": ["The plasma frequency is 3.18 eV in the ab plane and 3.45 along c, with a root mean square of 3.28. On their own k-mesh, these sums have 0.29 states per eV and atom at the Fermi level.", "The resistivity times λ is 26.9 × 10⁻¹⁶ Ω m² in the ab plane and 22.6 along c, with a harmonic mean of 25.3."]}, "run_times": {"this_property": ["r²SCAN single point with band energies, 4 runs (6 atoms, 490 k-points): from 18 s (bands at 72 k-points) to 52 s (bands at 320 k-points) on 4 vCPUs (Intel Xeon), summing to 2.2 min.", "r²SCAN single point with band energies (6 atoms, 490 k-points, bands at 396 k-points): 7 s on 16 vCPUs (Intel Xeon).", "BoltzTraP2, band interpolation and Boltzmann transport, 3 runs (6 atoms, 8 bands): from 5 s (72 irreducible k-points) to 7 s (396 irreducible k-points) on 4 vCPUs (AMD EPYC), summing to 18 s.", "Together these used 12 vCPU-minutes."]}}